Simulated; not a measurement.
{"formula": "Ag3NbSe4", "space_group": "P-43m", "property": "band gap under pressure", "method": {"name": "r²SCAN+rVV10, from cells of slightly less and more volume with the shape and atoms relaxed, at 0 K", "program": "dft", "known_error": "In our tests of r²SCAN on nine mostly stiff crystals without moments, the gap's dE/d ln V was on average 1.0 eV from the measured one and its dE/dP 7 meV per GPa, though a soft crystal's error per GPa can be many times that."}, "notes": ["The remaining notes are on the crystal's structure and ground state.", "r²SCAN+rVV10 puts Cu's and Ag's filled d levels too high, so such a compound's gap is typically 0.6 to 1.1 eV too narrow, and can close."], "caution": "Some of these results are doubtful; see the notes after them.", "structure": {"cell": {"a": 6.126}, "sites": [["Ag", "3c", 0, 0.5, 0.5], ["Nb", "1b", 0.5, 0.5, 0.5], ["Se", "4e", 0.2658, 0.2658, 0.2658]], "relaxed_in": "r²SCAN+rVV10", "starting_structure": "a calculated one, made by putting other elements into a structure from the Materials Project or the Crystallography Open Database and relaxing it with the learned potential PET-OMat"}, "values": {"gap_slope_with_pressure_meV_per_GPa": -3.9, "gap_slope_with_log_volume_eV": 0.1, "least_direct_gap_slope_with_log_volume_eV": -0.13, "hydrostatic_bulk_modulus_GPa": 24.5}, "ground_state": {"method": "r²SCAN+rVV10", "program": "dft", "energy_above_hull_meV_per_atom": 23, "band_gap_eV": 1.57, "magnetic_order": "none"}, "notes_on_the_results": {"notes": ["With 2% less and more volume (steps of 0.02 in ln V), and the shape and atoms relaxed, the pressure changes by +0.51 and −0.48 GPa, which is a bulk modulus of 24.5 GPa.", "The r²SCAN+rVV10 gap changes by −2 meV when squeezed and by +1 meV when stretched, so dE/d ln V is 0.10 eV and dE/dP is −3.9 meV per GPa.", "The least direct gap changes by +2 meV when squeezed and by −3 meV when stretched, so its dE/d ln V is −0.13 eV and its dE/dP is 5.4 meV per GPa.", "A slope of under 1 eV in the volume is within the method's error, so even its sign is unsure."]}, "run_times": {"this_property": ["r²SCAN+rVV10 relaxation in a fixed cell, 3 runs (8 atoms, 256 k-points): from 8 s (1 step) to 11 s (3 steps) on 16 vCPUs (AMD EPYC), summing to 29 s.", "r²SCAN+rVV10 single point with band energies, 3 runs (8 atoms, 54 k-points, bands at 27 k-points): 12 to 15 s each on 4 vCPUs (AMD EPYC), summing to 40 s.", "Together these used 10 vCPU-minutes."]}}